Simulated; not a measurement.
{"property": "core-level binding energies and their shifts (XPS)", "surface": "bare Ta(110)", "species": "AsH3 (arsine), after a reaction on the surface. It is split into As (bonded to the surface's Ta) and 3 × H (bonded to the surface's Ta). Within the adsorbate 3 As–H bonds opened.", "structure_from": "r²SCAN+rVV10 in our DFT code relaxed it, after a search with a learned potential. That search was for the whole adsorbate and met this product on the way, so other products may lie lower, and the barrier to it wasn't calculated. In that functional it lies at -6.41 eV from the clean slab and the free adsorbate.", "series": ["Core levels of the products of the adsorption of the hydrides of Ge, As, Se and Br on bare Ta(110), changing the element", "Core levels of the products of the adsorption of the hydrides of group 15 on bare Ta(110), changing the element", "Core levels of the products of the adsorption of AsH3 on the close-packed faces of bare metals, changing the metal"], "slab": "The slab was cut from the bulk crystal, with 4 atomic layers. The lowest 2 are held at the bulk's places. Here its cell has 64 Ta, As and 3 H in all, on 1.23 nm², which makes 0.81 of the added species per nm².", "definition": "A binding energy is the energy that takes one electron out of that atom's core shell, with the other electrons relaxed and the nuclei held, as in the main line of an X-ray photoelectron spectrum (XPS). It counts from the Fermi level. For a shift from a gas, the clean face's work function is added. A shift is this line less the other, so that a positive one is a higher binding energy. Its initial-state part is the change in the depth of the shell's Kohn–Sham level without a hole, and its final-state part is the rest, which is negative where the hole is better screened. Satellites, multiplets and vibrations are left out.", "method": "Plane-wave PAW DFT in VASP 6.6.1, in r²SCAN, RPBE and PBEsol, all on that one structure, with a cutoff of 450 eV, real-space projectors, Gaussian smearing of 0.15 eV, a shifted 3×3 mesh, and the Coulomb kernel cut off across the vacuum. The PAW files are Ta_pv, As_GW and H. Each energy is the difference of two self-consistent total energies, with and without the hole (ΔSCF). The hole is spherical and has no spin, and the rest of the core is frozen. The runs have no spin. The electron goes to the Fermi level. Our own classical correction, for a charge and its mirror image with the calculated dipole, takes out the repulsion of the hole's periodic images. Charges are Bader's, from critic2, and count the hole's own. They're only a rough guide to a shift, since a hole makes its atom's basin swell, and the border between two atoms of one element moves easily. So a species' gain of Bader electrons overstates what the hole draws from the slab, most of all where its atom is bonded to the surface. A bond here is a distance within about 0.4 Å of the sum of two covalent radii.", "scale": "The calculation gives only differences, so each functional is made to match one measured line of each element, which no shift depends on: As 3d5/2 at 41.7 eV from the Fermi level in arsenic (as given by the X-Ray Data Booklet); Ta 4f7/2 at 21.6 eV from the Fermi level in tantalum (as given by the X-Ray Data Booklet).", "known_errors": "Our lab check was on faces of metals, clean and with atoms or small molecules. r²SCAN missed 19 measured shifts of the substrate's own top atoms by 0.07 eV on average, or 20% of their mean size (RPBE by 0.06 eV and PBEsol by 0.06 eV), and by 0.1 at most, and had the right sign in 15 of the 15 of 0.2 eV or more. It missed 34 binding energies by 0.20 eV on average, or 0.05% (RPBE by 0.26 eV and PBEsol by 0.27 eV), and by 0.7 at most. In a change of those from one species or surface to another it missed by 0.29 eV, or 23% of the changes' mean size. That met our own marks. It had no case like this one, with such a species on this sort of substrate, so these values' errors may be larger. The scale of As is set in a metallic crystal, and carries over to other materials less well. On such scales r²SCAN's binding energies of gases were off from measurements by -0.1 to +0.1 eV for Sn, -1.2 to -0.3 eV for Ti, -1.1 to -0.3 eV for Cr, +0.3 to +0.4 eV for Fe and +0.2 to +0.9 eV for Co (at most 0.3%), and no other element was tested. A distance between such a line and another element's has that error too, and shifts between like compounds should be surer. On the molecules by which we chose the PAW files, r²SCAN's shifts differed on average from those of all-electron PySCF, whose whole core relaxes, by 0.07 eV for As (3%; 3 molecules; 0.03 eV in the final-state part alone) and 0.19 eV for Ta (6%; 3 molecules; 0.07 eV in the final-state part alone). In tests on Al, Cu or Ru, a line moved by 0.02 eV on average and 0.07 at most with the holes twice as far apart, at the same coverage (6 holes, in PBEsol); by 0.01 eV on average and 0.02 at most with a finer k-mesh (6 holes, in PBEsol); by 0.04 eV on average and 0.14 at most with a cutoff of 600 eV and exact projectors (6 holes, in r²SCAN). At the top of a tall species the holes' distance moved one by 0.11 eV. No thicker slab of a metal was tested. No shift of a surface species from a free molecule was checked against measurements, and such a one also has the error of the face's vacuum level. The lines are for this coverage, and include the field of the species in the other cells. In three PBEsol tests outside metals, a quarter of the coverage moved a line by 0.14 to 0.37 eV, or 14 to 27% of the species' change to the vacuum level. A line also depends on its structure: bonds 0.02 Å shorter moved one molecule's Hf 4f by 0.22 eV.", "substrate": {"about": "Its own lines are of a hole in a supercell of 64 atoms of the bulk crystal, at the slab's calculated lattice. The scales' crystals have lattices of their own, so even a pure metal's line can differ a little from the one that sets its scale.", "binding_energy_eV": {"Ta 4f7/2": {"r²SCAN": 21.57, "RPBE": 21.57, "PBEsol": 21.57}}, "clean_face's_work_function_eV": {"r²SCAN": 4.89, "RPBE": 4.66, "PBEsol": 4.88}, "work_function_with_the_species_in_r²SCAN_eV": 4.9}, "lines": [{"line": "As 3d5/2", "atom": "As1", "which_is": "As, bonded to 4 Ta of the surface", "atoms_like_it_with_itself": 1, "bond_lengths_ang": {"surface Ta": [2.53, 2.54, 2.87, 2.92]}, "height_over_the_clean_face's_outermost_heavy_atom_ang": 1.8, "binding_energy_eV": {"r²SCAN": 39.66, "RPBE": 39.84, "PBEsol": 39.89}, "shifts": [{"from": "free AsH3's As bonded to 3 H", "eV": {"r²SCAN": -4.39, "RPBE": -4.42, "PBEsol": -4.13}, "initial-state_part_in_r²SCAN_eV": -0.16, "final-state_part_in_r²SCAN_eV": -4.23}], "in_r²SCAN": {"bader_charge_without_and_with_the_hole_e": [-0.95, -0.97], "species'_gain_of_bader_electrons_with_the_hole": 1.02, "correction_for_the_hole's_images_already_included_eV": 0.0}}, {"line": "Ta 4f7/2", "atom": "Ta2", "which_is": "surface Ta bonded to H and 10 Ta, and to As of the species", "atoms_like_it_with_itself": 2, "bond_lengths_ang": {"H": [2.01], "Ta": "2.78 to 3.54", "species As": [2.53]}, "height_over_the_clean_face's_outermost_heavy_atom_ang": 0.1, "binding_energy_eV": {"r²SCAN": 21.99, "RPBE": 21.95, "PBEsol": 21.94}, "shifts": [{"from": "the substrate's own line", "eV": {"r²SCAN": 0.42, "RPBE": 0.38, "PBEsol": 0.37}, "initial-state_part_in_r²SCAN_eV": 0.44, "final-state_part_in_r²SCAN_eV": -0.02}], "in_r²SCAN": {"bader_charge_without_and_with_the_hole_e": [0.43, -0.31], "range_of_the_like_atoms'_initial-state_shifts_from_this_one_eV": [0.0, 0.3], "correction_for_the_hole's_images_already_included_eV": 0.0}}, {"line": "Ta 4f7/2", "atom": "Ta3", "which_is": "surface Ta bonded to 2 H and 10 Ta", "atoms_like_it_with_itself": 2, "bond_lengths_ang": {"H": [2.0, 2.02], "Ta": "2.79 to 3.28"}, "height_over_the_clean_face's_outermost_heavy_atom_ang": 0.0, "binding_energy_eV": {"r²SCAN": 22.03, "RPBE": 22.0, "PBEsol": 21.99}, "shifts": [{"from": "the substrate's own line", "eV": {"r²SCAN": 0.47, "RPBE": 0.44, "PBEsol": 0.43}, "initial-state_part_in_r²SCAN_eV": 0.54, "final-state_part_in_r²SCAN_eV": -0.07}], "in_r²SCAN": {"bader_charge_without_and_with_the_hole_e": [0.32, -0.39], "range_of_the_like_atoms'_initial-state_shifts_from_this_one_eV": [0.0, 0.12], "correction_for_the_hole's_images_already_included_eV": 0.0}}, {"line": "Ta 4f7/2", "atom": "Ta4", "which_is": "surface Ta bonded to 10 Ta, and to As of the species", "atoms_like_it_with_itself": 1, "bond_lengths_ang": {"Ta": "2.76 to 3.54", "species As": [2.54]}, "height_over_the_clean_face's_outermost_heavy_atom_ang": 0.0, "binding_energy_eV": {"r²SCAN": 21.82, "RPBE": 21.79, "PBEsol": 21.79}, "shifts": [{"from": "the substrate's own line", "eV": {"r²SCAN": 0.25, "RPBE": 0.22, "PBEsol": 0.22}, "initial-state_part_in_r²SCAN_eV": 0.29, "final-state_part_in_r²SCAN_eV": -0.04}], "in_r²SCAN": {"bader_charge_without_and_with_the_hole_e": [0.14, -0.6], "correction_for_the_hole's_images_already_included_eV": 0.0}}, {"line": "Ta 4f7/2", "atom": "Ta5", "which_is": "surface Ta bonded to 10 Ta, and to As of the species", "atoms_like_it_with_itself": 1, "bond_lengths_ang": {"Ta": "2.82 to 3.33", "species As": [2.92]}, "height_over_the_clean_face's_outermost_heavy_atom_ang": 0.1, "binding_energy_eV": {"r²SCAN": 22.09, "RPBE": 22.05, "PBEsol": 22.06}, "shifts": [{"from": "the substrate's own line", "eV": {"r²SCAN": 0.53, "RPBE": 0.48, "PBEsol": 0.49}, "initial-state_part_in_r²SCAN_eV": 0.67, "final-state_part_in_r²SCAN_eV": -0.14}], "in_r²SCAN": {"bader_charge_without_and_with_the_hole_e": [0.14, -0.57], "correction_for_the_hole's_images_already_included_eV": 0.0}}, {"line": "Ta 4f7/2", "atom": "Ta6", "which_is": "surface Ta bonded to H and 10 Ta", "atoms_like_it_with_itself": 3, "bond_lengths_ang": {"H": [2.0], "Ta": "2.76 to 3.31"}, "height_over_the_clean_face's_outermost_heavy_atom_ang": 0.0, "binding_energy_eV": {"r²SCAN": 21.85, "RPBE": 21.84, "PBEsol": 21.84}, "shifts": [{"from": "the substrate's own line", "eV": {"r²SCAN": 0.29, "RPBE": 0.27, "PBEsol": 0.28}, "initial-state_part_in_r²SCAN_eV": 0.39, "final-state_part_in_r²SCAN_eV": -0.1}], "in_r²SCAN": {"bader_charge_without_and_with_the_hole_e": [0.06, -0.64], "range_of_the_like_atoms'_initial-state_shifts_from_this_one_eV": [-0.01, 0.12], "correction_for_the_hole's_images_already_included_eV": 0.0}}], "agreement_of_the_functionals": {"shifts_whose_sign_they_agree_on": 6, "shifts_whose_sign_they_disagree_on": 0, "their_mean_span": "0.08 eV, or 7% of the shifts' mean size"}, "clean_face's_top_atoms'_binding_energies_in_r²SCAN_eV": ["Ta bonded to 10 Ta, 0.0 Å deep: 21.91", "Ta bonded to 14 Ta, 2.2 Å deep: 21.58"], "structure": {"about": "In Å, with z along the outward normal. The atoms with lines are numbered, and the rest of the species and the slab's nearest atoms follow.", "cell_ang": [[11.41, 0.0, 0.0], [-3.803, 10.757, 0.0], [0.0, 0.0, 19.0]], "atoms": ["As1 0.00 0.00 0.00", "Ta2 1.08 1.44 -1.78", "Ta3 2.87 4.02 -1.83", "Ta4 -1.01 -1.42 -1.84", "Ta5 1.89 -1.31 -1.79", "Ta6 3.93 1.29 -1.88", "H 1.50 5.00 -0.76", "H 2.60 2.31 -0.79", "Ta 4.79 2.68 -4.10", "Ta -1.90 -2.69 -4.12", "Ta 2.89 -0.01 -4.08", "Ta 1.93 2.70 -4.11", "Ta 6.71 1.36 -1.84", "Ta 3.81 5.37 -4.11", "Ta -3.82 -1.33 -1.88", "Ta -0.01 -4.05 -1.86", "Ta 4.80 -1.39 -1.83", "Ta 0.97 -2.69 -4.08", "Ta 2.85 -3.98 -1.86", "Ta 1.90 6.69 -1.82", "Ta 5.72 4.04 -1.84", "Ta 0.02 0.01 -4.07", "Ta -1.83 1.37 -1.74", "Ta -0.04 4.09 -1.77", "Ta 5.74 -0.01 -4.09", "Ta -2.86 -4.04 -1.88", "Ta -2.82 0.01 -4.08", "Ta 0.96 5.38 -4.09", "H -1.52 3.14 -0.74", "Ta -0.93 2.70 -4.07"]}, "run_times": ["the ground state of a slab in VASP, in PBEsol and then RPBE and then r²SCAN (68 atoms): 1,118 s on 16 vCPUs (AMD EPYC).", "a core hole of a slab in VASP, in PBEsol and then RPBE and then r²SCAN, 6 runs (68 atoms): 2,295 to 3,172 s each on 16 vCPUs (AMD EPYC, Intel Xeon)."]}